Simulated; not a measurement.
{"formula": "NaNiGaF6", "space_group": "P4_2nm", "property": "band gap", "method": {"name": "HSE06, without phonons or spin–orbit coupling", "program": "dft", "known_error": "In our tests on 44 magnetic insulators of 3d metals, HSE06 missed the measured gap, mostly an edge of absorption, by 0.7 eV on average, and was usually too wide."}, "notes": ["Whether the gap is direct is judged in the zone of the magnetic cell, which is twice as large as the crystal's primitive cell and folds its bands.", "Excitations within a partly filled d shell can absorb light far below this gap.", "The remaining notes are on the crystal's structure and ground state.", "r²SCAN+U can choose the wrong magnetic order, or give one to a crystal that really has none."], "values": {"band_gap_eV": 6.46, "gap_type": "direct", "least_direct_gap_eV": 6.46, "sizes_of_the_largest_moments_within_atomic_spheres_μB": {"Ni": 1.77}}, "structure": {"cell": {"a": 4.758, "c": 9.274}, "sites": [["Na", "2a", 0, 0, 0], ["Ni", "2a", 0, 0, 0.3296], ["Ga", "2a", 0, 0, 0.6662], ["F", "4c", 0.1787, 0.1787, 0.5065], ["F", "4c", 0.2013, 0.2013, 0.8102], ["F", "4c", 0.2178, 0.2178, 0.1782]], "relaxed_in": "r²SCAN+U (U = 2.4 eV on Ni)", "starting_structure": "a calculated one from the Alexandria database"}, "ground_state": {"method": "r²SCAN+U", "program": "dft", "energy_above_hull_meV_per_atom": 14, "band_gap_eV": 5.36, "magnetic_order": "antiferromagnetic"}, "run_times": {"this_property": ["HSE06 single point with band energies (36 atoms, 12 k-points, bands at 4 k-points, spin-polarised): 2.3 min on 16 vCPUs (Intel Xeon)."]}}